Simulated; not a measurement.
{"formula": "MgWO4", "space_group": "P2/c", "property": "the elastic constants, and the bulk, shear and Young's moduli", "method": {"name": "small strains, starting from the crystal as relaxed in vdW-DF-cx", "program": "VASP 6.6.1", "run_in": "vdW-DF-cx", "as_run": ["VASP strained the relaxed crystal, in vdW-DF-cx."], "in_general": "The cell is strained slightly along each independent direction, its atoms are relaxed, and the elastic constants are read from the stresses, in the ground state's own method and magnetic order. The moduli are Hill's means for a dense polycrystal at 0 K. They say how a perfect crystal gives at first, and nothing of when it yields or breaks. Our DFT code, VASP or ABINIT gives the forces and stresses, and our own scripts fit the constants to them. Outside our DFT code they also relax the atoms, and they correct VASP's stress for its cutoff."}, "notes": ["VASP strained the relaxed crystal, in vdW-DF-cx."], "structure": {"cell": {"a": 4.702, "b": 5.697, "c": 4.936, "beta": 90.58}, "sites": [["Mg", "2e", 0, 0.1721, 0.25], ["W", "2f", 0.5, 0.6813, 0.25], ["O", "4g", 0.2428, 0.1224, 0.5999], ["O", "4g", 0.2837, 0.3936, 0.064]], "relaxed_in": "vdW-DF-cx", "starting_structure": "a measured one from the Crystallography Open Database"}, "values": {"bulk_modulus_in_GPa": 140, "shear_modulus_in_GPa": 66, "Young's_modulus_in_GPa": 170}, "notes_on_the_results": {"notes": ["Elastic constants in GPa (atoms relaxed under strains of about 1%, x along a and y in the plane of a and b): C₁₁ = 214, C₁₂ = 97.3, C₁₃ = 97.6, C₂₂ = 216, C₂₃ = 87.9, C₃₃ = 277, C₄₄ = 75.4, C₅₅ = 86.5, C₆₆ = 46.0, C₁₅ = 10.8, C₂₅ = −5.5, C₃₅ = 25.0, C₄₆ = −20.2.", "A polycrystal, by Hill's mean: bulk modulus 140 GPa, shear modulus 65.6 GPa, Young's modulus 170 GPa, Poisson's ratio 0.30."]}, "run_times": {"this_calculation": ["The learned potential PET-OMat, finite-difference Hessian to precondition DFT's relaxation, 9 runs (12 atoms): 10 to 13 s each on 4 vCPUs, summing to 1.7 min.", "VASP, vdW-DF-cx relaxation in a fixed cell for the elastic constants, 9 runs (12 atoms, 150 k-points): from 3.2 min (2 steps) to 15 min (5 steps) on 16 vCPUs, summing to 66 min.", "Together these used 18 vCPU-hours."]}}